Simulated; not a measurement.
{"formula": "Li3RhNp2Se6", "space_group": "C2/m", "property": "magnetic ordering temperature, exchange couplings and magnons", "method": {"name": "r²SCAN fit to collinear orders' energies, with a classical Monte Carlo", "program": "The DFT code and UppASD 6.0.2", "known_error": "Our tests had too few crystals with such spins to give its error."}, "notes": ["These values belong to the calculated collinear order, which may well not be the real one, and another order would have others.", "The couplings are from the energies of collinear orders, with the relaxed crystal held. 16 runs were made, in cells of up to 24 atoms. The k-meshes have 40 to 80 points.", "The Curie–Weiss temperature is much rougher than an ordering temperature, and can have the wrong sign where couplings compete.", "With the same couplings, quantum spins S would have mean-field and Curie–Weiss temperatures (S + 1)/S times as large as these classical ones.", "The remaining notes are on the crystal's structure and ground state.", "A partly filled 5f shell has several states in r²SCAN, and a calculation can end in one that is up to 0.1 eV per atom above the lowest, with another gap and another ranking of the magnetic orders.", "The ground state's moments on neptunium are the spins alone, without the orbital moments that spin–orbit coupling brings. The real moments on neptunium, and their order, may be quite different, or they may vanish.", "r²SCAN puts the filled 5f levels of neptunium too high and the empty ones too low, so the real gap may be much wider than r²SCAN's.", "The ground state's two gaps alone don't show whether spin–orbit coupling has inverted the bands.", "With spin–orbit coupling a gap in r²SCAN is usually too narrow, unless the bands are inverted, so it needn't be nearer the real one than the gap without.", "r²SCAN can choose the wrong magnetic order, or give one to a crystal that really has none."], "caution": "Some of these results are doubtful; see the notes after them.", "values": {"curie_temperature_K": null}, "structure": {"cell": {"a": 6.987, "b": 11.852, "c": 6.87, "beta": 108.67}, "sites": [["Li", "2a", 0, 0, 0], ["Li", "4g", 0, 0.3563, 0], ["Rh", "2d", 0, 0.5, 0.5], ["Np", "4h", 0, 0.1739, 0.5], ["Se", "4i", 0.2769, 0, 0.7336], ["Se", "8j", 0.2325, 0.3529, 0.7503]], "relaxed_in": "r²SCAN", "starting_structure": "a calculated one from the Alexandria database"}, "ground_state": {"method": "r²SCAN", "program": "dft", "energy_above_hull_meV_per_atom": 73, "magnetic_order": "ferromagnetic", "kind_of_order_is_decided_in_this_method": false}, "notes_on_the_results": {"notes": ["Because of the f moments of Np, none of the figures below is given as a value.", "They are fitted to E = −Σ J e·e over pairs of unit vectors, so a positive J favours parallel spins. There are 7 couplings, out to 7.7 Å, which take in those of longer bonds. Of the couplings, 1 is too small to tell from none, and taken as none. The fit misses the energies by 0.11 meV per spin, where those energies span 210 meV per spin. The spins are Np 4.0 μB, by the orders' net moments. Spin–orbit coupling is left out, and the functional describes the f moments of Np badly, so what follows may be far from the truth.", "The chief couplings in meV, each with the first atom's number of such neighbours: Np–Np −43.7 (2 at 3.93 Å), +56.1 (1 at 4.12 Å), +25.6 (4 at 6.88 Å), +0.13 (2 at 6.88 Å), −26.1 (2 at 6.99 Å), +50.5 (1 at 7.73 Å).", "All of one atom's couplings add up to: Np +69.8 meV.", "Cooled in UppASD, the model ends in another collinear order, 45 meV per spin below this order. That gain is 56.1% of the cooled state's energy. In that state the Np–Np pairs at 3.93 Å that are parallel in this order have a mean cosine of 0.00, and the Np–Np pairs at 6.99 Å that are parallel in this order have a mean cosine of −1.00.", "In a classical Monte Carlo (UppASD) the cooled state orders at 260 K, against 615 K in mean field. That state isn't the collinear order that was calculated. In one direction its order has next to no stiffness, since its layers or chains are hardly coupled or since couplings cancel, and a lone layer or chain of such spins never quite orders. So the Monte Carlo's figure is only an estimate: the temperature at which the order spreads across the finite sample that was simulated, or across one of its layers. Whether and where the real crystal orders would depend on its anisotropy and on quantum fluctuations, which are left out. The Curie–Weiss temperature is +270 K for these classical spins.", "The fit has strong couplings of opposite signs at about 6.9 Å. They may stand in for a longer bond that it lacks, in which case its ordering temperature and magnons may be far off.", "The remaining notes are on the crystal's structure and ground state.", "The magnetic order is undecided, since the lowest states are too close to rank with confidence.", "The gap depends on the order: in r²SCAN and on the same k-points, another state, with opposed spins and no net moment, has a gap that is 0.09 eV wider."]}, "run_times": {"this_property": ["r²SCAN single point, 2 runs (12 atoms, 80 k-points, spin-polarised): 16 to 23 min each on 4 vCPUs (Intel Xeon).", "r²SCAN single point, 14 runs (24 atoms, spin-polarised): from 38 s (40 k-points) to 34 min (48 k-points) on 16 vCPUs, summing to 2.7 h.", "UppASD, classical Heisenberg Monte Carlo temperature scan with the model's ground state (2 spins and 12 couplings per cell, supercells of some thousands of spins): 45 s on 16 vCPUs (AMD EPYC).", "Together these used 46 vCPU-hours."]}}